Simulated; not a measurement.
{"formula": "Ba2YGeTe5", "space_group": "Cmc2_1", "property": "plasma frequency and Fermi velocity", "method": {"name": "r²SCAN+rVV10", "program": "The DFT code and BoltzTraP2 26.3.1", "known_error": "In our tests on 28 metals, its plasma frequencies missed the measured ones by 13% in the median and were mostly too high, most of all in the magnets Fe and FeSn, at 1.7 and 2.6 times the measured."}, "notes": ["BoltzTraP2 interpolated the bands from 2877 irreducible k-points. The sums over the Fermi surface are at 300 K, without spin–orbit coupling. The plasma frequency is Drude's, unscreened. All electrons are taken to have one mean free path λ, which isn't calculated. Correlations that make electrons heavier are left out."], "caution": "Some of these results are doubtful; see the notes after them.", "values": {"plasma_frequency_eV": 1.76, "rms_fermi_velocity_1e5_m_per_s": 8.12, "resistivity_times_mean_free_path_1e-16_ohm_m2": 130, "lowest_plasma_frequency_eV": 0.08, "highest_plasma_frequency_eV": 3.04, "resistivity_times_mean_free_path_along_best_axis_1e-16_ohm_m2": 43.8, "resistivity_times_mean_free_path_along_worst_axis_1e-16_ohm_m2": null}, "structure": {"cell": {"a": 4.753, "b": 19.79, "c": 13.672}, "sites": [["Ba", "4a", 0, 0.1208, 0], ["Ba", "4a", 0, 0.1231, 0.3625], ["Y", "4a", 0, 0.2045, 0.6635], ["Ge", "4a", 0, 0.4419, 0.2522], ["Te", "4a", 0, 0.0429, 0.6612], ["Te", "4a", 0, 0.2991, 0.02], ["Te", "4a", 0, 0.3127, 0.3181], ["Te", "4a", 0, 0.3545, 0.6805], ["Te", "4a", 0, 0.5009, 0.4236]], "relaxed_in": "r²SCAN+rVV10", "starting_structure": "a calculated one from the Alexandria database"}, "ground_state": {"method": "r²SCAN+rVV10", "program": "dft", "energy_above_hull_meV_per_atom": 28, "magnetic_order": "none"}, "notes_on_the_results": {"notes": ["The plasma frequency is 3.04 eV along a, 0.25 along c and 0.08 along b, with a root mean square of 1.76. On their own k-mesh, these sums have 0.064 states per eV and atom at the Fermi level.", "The resistivity times λ is 43.8 × 10⁻¹⁶ Ω m² along a, 5700 along c and 77000 along b, with a harmonic mean of 130. A product of over 999 isn't given as a value, since it is only rough, and the k-mesh's noise can make it far too low.", "A plasma frequency under 0.2 eV may be mostly the k-mesh's noise.", "Its free electrons move almost only along one direction. Such a metal often opens a gap by a Peierls distortion, which needs a larger cell or less symmetry than the relaxation allows."]}, "run_times": {"this_property": ["r²SCAN+rVV10 single point with band energies, 13 runs (18 atoms, 80 k-points): from 38 s (bands at 28 k-points) to 6.4 min (bands at 320 k-points) on 16 vCPUs, summing to 40 min.", "BoltzTraP2, band interpolation and Boltzmann transport, 6 runs (18 atoms, 2 bands): from 2 s (165 irreducible k-points) to 48 s (2,877 irreducible k-points) on 4 vCPUs, summing to 66 s.", "Together these used 11 vCPU-hours."]}}